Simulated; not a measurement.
{"capacitor": "A film of polar (Pca2₁) Hf₀.₅Zr₀.₅O₂ (001), 8 cation planes thick, at the polar bulk's lattice, between Mo(110) electrodes, with Nb in place of all the outermost cations and 1/2 O added for each outermost cation at the top face", "model": "It's a periodic stack at 0 K, which starts as one domain with abrupt, coherent interfaces, though the search may move their outermost anions. One slab of the electrode joins the film's top to the next image's bottom, which shorts the capacitor. The cell's area is 79.2 Å², each plane has 6 of the film's cations, and the electrodes are strained onto it. The alloy is one ordered arrangement, with the same composition in every layer, so its gap can differ from a random alloy's. Unless a change is named, the film starts stoichiometric, with each face ending in half of a plane of O, one for each outermost cation. Polarisation is counted from the cubic fluorite's, with every O kept between its two planes of cations.", "method": "Plane-wave PAW DFT in VASP 6.6.1 at 520 eV, with 2 irreducible k-points, Gaussian smearing of 0.15 eV and no spin. For each face the learned potential PET-MAD proposed structures, from a basin-hopping search of the registry and the outermost atoms' places, at one orientation of the electrode. Where it found several low ones, they were ranked by three DFT steps each, in a film of 6 cation planes whose middle was held as in the bulk. The whole stack's atoms and its third cell vector were then relaxed in r²SCAN+rVV10, with PET-MAD proposing the steps. Every other method is a single point on that structure. A barrier is the distance from the Fermi level to the film's band edge, extrapolated to its outermost cations along the straight line of the electrostatic potential at its middle's atoms, whose slope is the field. In a polar (001) fluorite that line is fitted with a tail from each face, which falls to 31% a plane, so its field is the one that the middle would have without the faces' distortions. r²SCAN+rVV10's edges are those of a crystal that repeats the film's middle, on a Γ-centred mesh and without spin–orbit coupling. Each other method's edges are those, moved by its difference from r²SCAN+rVV10 in the bulk. r²SCAN+rVV10, PBEsol, LDA and RPBE, whose gaps are too small, are each self-consistent in the whole stack, as is TASK, whose gap is wider. The values with HSE06's edges keep r²SCAN+rVV10's potential and Fermi level in the stack. The polarisation is the Berry phase of the crystal that repeats the middle, and the displacement field adds the electrons' response to the film's field, by PBEsol's optical permittivity. A layer's offset is null where it lacks a fifth or more of the bulk's anions. A contact is a pair within 1.2 times the sum of its covalent radii, and isn't a bond where anions lie between two metals.", "known_errors": "These ideal interfaces miss our marks against measured ones, which are rough, oxidised and full of defects. Our 52 barriers with HSE06's edges are a mean of 0.6 eV (28%) off, counting three that we couldn't calculate as wholly wrong, and their changes between electrodes 0.47 eV (94%), with 71% of signs right. In GaN the Fermi level always came out too near the valence band, by up to 1.2 eV. In our own tests, HSE06 in the whole stack differed from its edges alone by a mean of 0.15 eV, and by up to 0.7 (25%). An electrode twice as thick moved two stacks' barriers by up to 0.07 eV (3%), and Quantum ESPRESSO matched VASP's PBEsol barriers to a mean of 0.01 eV (under 1%). The barriers' changes on switching also miss our mark. Eight are a mean of 0.7 eV (130%) from measured ones, which is worse than guessing no change. SrRuO₃'s screening length on BaTiO₃ is 2.1 and 3.4 times two measured ones. An electrode twice as thick moved two stacks' changes by 0.05 eV (14 and 10%). The four built-in voltages that we checked against measurements were a mean of 1.3 V (about 190%) off, and two had the wrong sign. These energies have no measured values to be checked against. Faces of nearly the same energy can have very different barriers, and the search can miss a lower one. Between HfO₂, Hf₀.₅Zr₀.₅O₂ and ZrO₂ on one electrode, beyond the usual shift between those films, 30% of the barriers differed by over 0.25 eV (14% of their mean), and the worst by 2.5 eV, which can reverse the change on switching. So such a difference may come from the face that was found, and not from the film or electrode.", "numerical_checks": {"polarised_upwards": "The relaxation took 9 DFT points, and left a largest force of 0.022 eV/Å. With the faces' tails fitted, r²SCAN+rVV10's voltage across the film, as the top's barrier less the bottom's, is 0.14 V, where a plain line gives -0.04. A single point with spin ended with no moment over 0.05 µB. A finer k-mesh moves PBEsol's barriers by up to 0.005 eV (0.1% of its gap), and the voltage across the film from 0.157 to 0.154 V (by 2%).", "polarised_downwards": "The relaxation took 7 DFT points, and left a largest force of 0.029 eV/Å. With the faces' tails fitted, r²SCAN+rVV10's voltage across the film, as the top's barrier less the bottom's, is 0.60 V, where a plain line gives 0.62. A single point with spin ended with no moment over 0.05 µB. A finer k-mesh moves PBEsol's barriers by up to 0.021 eV (0.5% of its gap), and the voltage across the film from 0.564 to 0.541 V (by 4%)."}, "the_film's_bulk": {"lattice": "stress-free", "atoms_in_its_cell": 12, "that_cell's_r²SCAN+rVV10_edges_A": [5.245, 5.035, 5.057], "angles_deg": [90.0, 90.0, 90.0], "gaps_eV": {"r²SCAN+rVV10": 4.59, "PBEsol": 4.03, "LDA": 3.97, "RPBE": 4.14, "TASK": 5.33, "HSE06": 5.75}, "the_polar_phase's_r²SCAN+rVV10_polarisation_across_the_film_uC_per_cm2": 54.7, "its_PBEsol_optical_permittivity": 5.22}, "the_electrodes": {"crystal": "bcc Mo", "face": "Mo(110)", "r²SCAN+rVV10_bulk_a_b_c_A": [3.14, 3.14, 3.14], "principal_strains_to_fit_the_film_percent": [2.6, 0.7], "atomic_planes": 5, "atoms_in_its_first_plane": {"Mo": 11}}, "on_switching": {"about": "Each polarity has its own lowest interfaces, so these include any change in their bonding or registry, which a real electrode may not follow. The effective screening length is ε₀ times the barrier's change over the displacement field's, and is negative where that bonding outweighs the imperfect screening.", "the_bottom_electrode": {"electron_barrier_with_the_polarisation_pointing_away_less_towards_it_eV": {"r²SCAN+rVV10": 0.12, "PBEsol": 0.09, "LDA": 0.1, "RPBE": 0.09, "TASK": 0.11, "the_methods_agree_in_sign": "yes", "PBEsol_on_a_finer_k-mesh": 0.08}, "r²SCAN+rVV10_effective_screening_length_A": 0.01}, "the_top_electrode": {"electron_barrier_with_the_polarisation_pointing_away_less_towards_it_eV": {"r²SCAN+rVV10": 0.34, "PBEsol": 0.31, "LDA": 0.32, "RPBE": 0.31, "TASK": 0.35, "the_methods_agree_in_sign": "yes", "PBEsol_on_a_finer_k-mesh": 0.31}, "r²SCAN+rVV10_effective_screening_length_A": 0.029}, "built-in_voltage_as_the_top's_electron_barrier_less_the_bottom's_interpolated_to_no_displacement_field_V": {"r²SCAN+rVV10": 0.39, "PBEsol": 0.38, "LDA": 0.39, "RPBE": 0.38, "TASK": 0.45, "the_methods_agree_in_sign": "yes"}, "mean_of_the_two_electron_barriers_upwards_less_downwards_eV": {"r²SCAN+rVV10": -0.11, "PBEsol": -0.11, "LDA": -0.11, "RPBE": -0.11, "TASK": -0.12, "the_methods_agree_in_sign": "yes"}, "energy_polarised_upwards_less_downwards_J_per_m2": {"r²SCAN+rVV10": -0.69, "PBEsol": -0.64, "LDA": -0.69, "RPBE": -0.51, "the_methods_agree_in_sign": "yes", "PBEsol_on_a_finer_k-mesh": -0.64}, "r²SCAN+rVV10_voltage_on_the_top_electrode_that_would_make_both_equally_stable_to_first_order_V": 0.67}, "what_the_change_does": {"about": "These are against the same capacitor with no change. The changed face was searched afresh, so they include any change in its reconstruction or registry, which can outweigh a small change's own effect.", "without_the_change": "It stays polar, with 98% of the bulk's polarisation across its middle.", "polarised_upwards": {"outcome": "It stays polar, with 102% of the bulk's polarisation across its middle.", "shift_of_the_top's_electron_barrier_eV": {"r²SCAN+rVV10": 0.26, "PBEsol": 0.25, "LDA": 0.26, "RPBE": 0.25, "TASK": 0.32, "the_methods_agree_in_sign": "yes"}}, "polarised_downwards": {"outcome": "It stays polar, with 89% of the bulk's polarisation across its middle.", "shift_of_the_top's_electron_barrier_eV": {"r²SCAN+rVV10": 0.52, "PBEsol": 0.5, "LDA": 0.51, "RPBE": 0.5, "TASK": 0.59, "the_methods_agree_in_sign": "yes"}}}, "polarised_upwards": {"outcome": "It stays polar, with 102% of the bulk's polarisation across its middle.", "between_the_outermost_cation_planes_A": 17.63, "barriers_at_the_bottom_and_top_eV": {"HSE06's edges on r²SCAN+rVV10's line-up": {"for_electrons": [2.03, 2.18], "for_holes": [3.73, 3.58]}, "r²SCAN+rVV10": {"for_electrons": [1.61, 1.75], "for_holes": [2.99, 2.85]}, "PBEsol": {"for_electrons": [1.35, 1.51], "for_holes": [2.68, 2.53]}, "LDA": {"for_electrons": [1.3, 1.46], "for_holes": [2.68, 2.52]}, "RPBE": {"for_electrons": [1.42, 1.58], "for_holes": [2.73, 2.57]}, "TASK": {"for_electrons": [1.93, 2.13], "for_holes": [3.4, 3.21]}, "PBEsol_on_a_finer_k-mesh": {"for_electrons": [1.36, 1.51], "for_holes": [2.68, 2.52]}}, "upward_field_in_the_film_MV_per_cm": {"r²SCAN+rVV10": 0.8, "PBEsol": 0.9, "LDA": 0.9, "RPBE": 0.9, "TASK": 1.1}, "r²SCAN+rVV10_in_the_middle": {"upward_polarisation_of_its_structure_at_no_field_uC_per_cm2": 55.6, "upward_displacement_field_uC_per_cm2": 55.9, "strain_across_the_film_percent": -0.1}, "r²SCAN+rVV10_cation_planes_from_the_bottom": {"height_A": [0.0, 2.5, 5.04, 7.57, 10.09, 12.62, 15.13, 17.63], "cations'_offset_above_their_layer's_anions_A": [null, 0.28, 0.29, 0.29, 0.3, 0.3, 0.31, 0.43], "that_offset_in_the_bulk_A": [0.29, 0.29, 0.29, 0.29, 0.29, 0.29, 0.29, 0.29], "states_at_the_Fermi_level_per_eV_and_cation": [0.087, 0.0048, 0.00026, 2.3e-05, 6.6e-05, 0.00086, 0.013, 0.36], "cations'_mean_Bader_charge_e": [2.45, 2.67, 2.67, 2.67, 2.67, 2.67, 2.67, 2.27]}, "r²SCAN+rVV10_interfaces": {"bottom": {"outermost_cations_to_the_electrode's_first_plane_A": 2.79, "that_plane's_buckling_A": 0.27, "outermost_non-metals'_heights_beyond_those_cations_A": {"O": [1.15, 1.18, 1.22, 1.35, 1.35, 1.48]}, "contacts_from_the_film_to_the_electrode": [{"pair": "O–Mo", "per_nm2": 18.9, "shortest_and_mean_A": [2.07, 2.19]}, {"pair": "Zr–Mo", "per_nm2": 13.9, "shortest_and_mean_A": [2.94, 3.41]}, {"pair": "Hf–Mo", "per_nm2": 12.6, "shortest_and_mean_A": [2.94, 3.41]}], "Bader_charge_of_the_electrode's_nearer_half_e_per_nm2": 3.07, "outermost_non-metals'_mean_Bader_charges_e": {"O": -1.24}, "search": "PET-MAD relaxed 192 structures, and DFT tried 4. In J/m² over the chosen one they had 0.00, 0.04, 0.14, 0.15 in r²SCAN+rVV10, roughly, and 0.00, 0.05, 0.10, 0.11 on PET-MAD."}, "top": {"outermost_cations_to_the_electrode's_first_plane_A": 2.5, "that_plane's_buckling_A": 0.47, "outermost_non-metals'_heights_beyond_those_cations_A": {"O": [0.16, 0.31, 0.38, 0.43, 0.43, 0.73, 0.99, 1.01, 1.19]}, "contacts_from_the_film_to_the_electrode": [{"pair": "O–Mo", "per_nm2": 17.7, "shortest_and_mean_A": [2.09, 2.19]}, {"pair": "Nb–Mo", "per_nm2": 29.0, "shortest_and_mean_A": [2.7, 3.21]}], "Bader_charge_of_the_electrode's_nearer_half_e_per_nm2": 3.45, "outermost_non-metals'_mean_Bader_charges_e": {"O": -1.19}, "search": "PET-MAD relaxed 192 structures, and DFT tried 4. In J/m² over the chosen one they had 0.00, 0.05, 0.09, 0.10 in r²SCAN+rVV10, roughly, and 0.00, 0.01, 0.05, 0.10 on PET-MAD."}}, "r²SCAN+rVV10_structure": {"formula": "O99Hf21Zr21Nb6Mo55", "cell_A": [[5.245, 0.0, 0.0], [0.005, 15.105, 0.0], [-0.118, 5.836, 31.595]], "only_these_atoms_are_printed": "those from 0.7 Å inside the outermost cations' planes to 3.7 Å outside", "atoms_x_y_z_A": "Mo 0.67 14.68 -2.94; Mo 3.41 13.16 -2.93; Mo 2.11 6.34 -2.89; Mo 4.92 5.01 -2.85; Mo 3.89 10.61 -2.84; Mo 2.43 3.51 -2.74; Mo 0.98 11.88 -2.73; Mo 1.53 9.31 -2.73; Mo 2.99 0.80 -2.70; Mo 5.20 2.12 -2.68; Mo 4.37 7.66 -2.67; O 1.34 4.97 -1.48; O 4.14 3.70 -1.35; O 3.39 9.18 -1.35; O 0.71 13.46 -1.22; O 3.30 14.32 -1.18; O 0.64 8.33 -1.15; Hf 5.06 14.98 -0.05; Zr 2.44 7.65 -0.03; Zr 2.42 12.71 -0.02; Hf 5.07 9.99 -0.01; Zr 2.58 2.53 0.03; Hf 5.12 4.99 0.09; O 0.79 1.58 0.62; O 3.41 5.98 0.67; O 3.40 11.03 0.69; Nb 0.27 7.66 17.49; Nb 2.86 9.91 17.57; Nb 2.93 4.98 17.59; Nb 0.20 2.69 17.66; Nb 0.21 12.68 17.72; Nb 2.87 14.93 17.76; O 4.79 5.82 17.79; O 1.92 11.67 17.94; O 4.54 10.92 18.01; O 4.09 1.29 18.06; O 1.98 6.57 18.06; O 1.45 1.27 18.37; O 3.85 8.24 18.62; O 1.23 9.09 18.65; O 1.57 3.96 18.82; Mo 0.22 5.38 19.88; Mo 1.90 12.28 20.00; Mo 1.39 14.95 20.07; Mo 2.84 6.85 20.09; Mo 4.68 11.01 20.12; Mo 4.25 13.63 20.12; Mo 3.44 4.00 20.15; Mo 3.91 1.23 20.19; Mo 1.06 2.47 20.21; Mo 5.18 8.22 20.23; Mo 2.33 9.59 20.36"}}, "polarised_downwards": {"outcome": "It stays polar, with 89% of the bulk's polarisation across its middle.", "between_the_outermost_cation_planes_A": 17.82, "barriers_at_the_bottom_and_top_eV": {"HSE06's edges on r²SCAN+rVV10's line-up": {"for_electrons": [1.92, 2.52], "for_holes": [3.85, 3.25]}, "r²SCAN+rVV10": {"for_electrons": [1.5, 2.09], "for_holes": [3.11, 2.51]}, "PBEsol": {"for_electrons": [1.26, 1.82], "for_holes": [2.78, 2.22]}, "LDA": {"for_electrons": [1.2, 1.78], "for_holes": [2.79, 2.21]}, "RPBE": {"for_electrons": [1.33, 1.89], "for_holes": [2.83, 2.26]}, "TASK": {"for_electrons": [1.81, 2.48], "for_holes": [3.53, 2.86]}, "PBEsol_on_a_finer_k-mesh": {"for_electrons": [1.28, 1.82], "for_holes": [2.76, 2.22]}}, "upward_field_in_the_film_MV_per_cm": {"r²SCAN+rVV10": 3.4, "PBEsol": 3.2, "LDA": 3.3, "RPBE": 3.2, "TASK": 3.7}, "r²SCAN+rVV10_in_the_middle": {"upward_polarisation_of_its_structure_at_no_field_uC_per_cm2": -48.6, "upward_displacement_field_uC_per_cm2": -47.1, "strain_across_the_film_percent": 0.1}, "r²SCAN+rVV10_cation_planes_from_the_bottom": {"height_A": [0.0, 2.49, 5.01, 7.54, 10.07, 12.61, 15.15, 17.82], "cations'_offset_above_their_layer's_anions_A": [null, -0.26, -0.27, -0.27, -0.26, -0.26, -0.24, 0.0], "that_offset_in_the_bulk_A": [-0.29, -0.29, -0.29, -0.29, -0.29, -0.29, -0.29, -0.29], "states_at_the_Fermi_level_per_eV_and_cation": [0.15, 0.0073, 0.0006, 4.5e-05, 3.7e-05, 0.00051, 0.0092, 0.25], "nearest_phase_of_each_pair_of_neighbouring_layers": ["polar downwards", "polar downwards", "polar downwards", "polar downwards", "polar downwards", "polar downwards", "polar downwards, but distorted"], "cations'_mean_Bader_charge_e": [2.28, 2.66, 2.67, 2.67, 2.67, 2.67, 2.67, 2.47]}, "r²SCAN+rVV10_interfaces": {"bottom": {"outermost_cations_to_the_electrode's_first_plane_A": 2.59, "that_plane's_buckling_A": 0.3, "outermost_non-metals'_heights_beyond_those_cations_A": {"O": [0.31, 0.38, 0.51, 0.87, 0.87, 1.11]}, "contacts_from_the_film_to_the_electrode": [{"pair": "O–Mo", "per_nm2": 11.4, "shortest_and_mean_A": [2.09, 2.17]}, {"pair": "Hf–Mo", "per_nm2": 13.9, "shortest_and_mean_A": [2.8, 3.29]}, {"pair": "Zr–Mo", "per_nm2": 13.9, "shortest_and_mean_A": [2.81, 3.19]}], "the_film_is_reconstructed_here": "Its atoms under the outermost cations lie up to 0.9 Å from the bulk's sites.", "Bader_charge_of_the_electrode's_nearer_half_e_per_nm2": 0.47, "outermost_non-metals'_mean_Bader_charges_e": {"O": -1.26}, "search": "PET-MAD relaxed 192 structures, and DFT tried 4. In J/m² over the chosen one they had 0.17, 0.00, 0.04, 0.03 in r²SCAN+rVV10, roughly, and -0.03, 0.00, 0.01, 0.01 on PET-MAD."}, "top": {"outermost_cations_to_the_electrode's_first_plane_A": 2.72, "that_plane's_buckling_A": 0.34, "outermost_non-metals'_heights_beyond_those_cations_A": {"O": [0.71, 0.89, 0.94, 1.02, 1.03, 1.05, 1.14, 1.29, 1.4]}, "contacts_from_the_film_to_the_electrode": [{"pair": "O–Mo", "per_nm2": 22.7, "shortest_and_mean_A": [1.99, 2.17]}, {"pair": "Nb–Mo", "per_nm2": 25.2, "shortest_and_mean_A": [2.83, 3.3]}], "the_film_is_reconstructed_here": "Its atoms under the outermost cations lie up to 0.5 Å from the bulk's sites.", "Bader_charge_of_the_electrode's_nearer_half_e_per_nm2": 5.08, "outermost_non-metals'_mean_Bader_charges_e": {"O": -1.16}, "search": "PET-MAD relaxed 192 structures, and DFT tried 4. In J/m² over the chosen one they had 0.05, 0.00, 0.09, 0.12 in r²SCAN+rVV10, roughly, and -0.01, 0.00, 0.05, 0.05 on PET-MAD."}}, "r²SCAN+rVV10_structure": {"formula": "O99Nb6Hf21Zr21Mo55", "cell_A": [[5.245, 0.0, 0.0], [0.005, 15.105, 0.0], [-0.441, -3.792, 31.793]], "only_these_atoms_are_printed": "those from 0.7 Å inside the outermost cations' planes to 3.7 Å outside", "atoms_x_y_z_A": "Mo 2.81 0.63 -2.73; Mo 5.23 2.03 -2.71; Mo 1.25 8.85 -2.63; Mo 0.91 11.61 -2.61; Mo 3.83 10.25 -2.59; Mo 1.58 6.14 -2.59; Mo 3.95 7.47 -2.58; Mo 2.22 3.37 -2.58; Mo 4.56 4.83 -2.51; Mo 0.53 14.36 -2.46; Mo 3.23 12.90 -2.43; O 4.09 1.11 -1.11; O 3.82 8.83 -0.87; O 3.60 3.68 -0.87; O 1.18 8.96 -0.51; O 0.66 14.35 -0.38; O 3.24 13.22 -0.31; Zr 2.51 10.35 -0.11; Zr 2.48 5.22 -0.09; Hf 5.20 7.49 -0.08; Hf 5.15 12.53 -0.02; Zr 2.55 15.10 0.06; Hf 5.03 2.57 0.24; Nb 2.64 2.29 17.48; Nb 0.12 5.09 17.58; Nb 0.54 9.99 17.89; Nb 2.92 7.52 17.92; Nb 3.18 12.74 17.95; Nb 0.29 14.96 18.08; O 4.31 1.29 18.53; O 2.24 11.08 18.71; O 4.85 11.59 18.76; O 1.99 5.94 18.84; O 1.81 0.99 18.84; O 4.61 6.60 18.87; O 1.42 8.49 18.96; O 2.72 3.29 19.10; O 0.15 3.95 19.22; Mo 4.65 13.24 20.36; Mo 2.64 9.29 20.44; Mo 1.78 14.63 20.46; Mo 1.47 2.35 20.48; Mo 0.24 7.83 20.53; Mo 3.24 6.45 20.53; Mo 4.23 0.85 20.55; Mo 2.28 12.03 20.58; Mo 4.98 10.54 20.62; Mo 3.88 3.73 20.67; Mo 0.97 5.15 20.70"}}, "run_times": ["r²SCAN+rVV10 relaxation of the film's bulk crystal in VASP (12 atoms): 974 s on 32 vCPUs (AMD EPYC).", "r²SCAN+rVV10, PBEsol, LDA, RPBE, TASK band edges of the film's bulk crystal in VASP (12 atoms): 110 s on 32 vCPUs (AMD EPYC).", "HSE06 band edges of the film's bulk crystal in VASP (12 atoms): 2,856 s on 32 vCPUs (AMD EPYC).", "r²SCAN+rVV10 Berry phases and PBEsol optical permittivity of the film's bulk crystal in VASP (12 atoms): 1,084 s on 32 vCPUs (AMD EPYC).", "r²SCAN+rVV10 relaxation of an electrode's bulk crystal in VASP (2 atoms): 164 s on 16 vCPUs (AMD EPYC).", "search for an interface's structure with the learned potential PET-MAD, 4 runs (127 to 130 atoms): 973 to 1,125 s each on 32 vCPUs (AMD EPYC).", "first relaxation of a capacitor with the learned potential PET-MAD, 18 runs (163 to 202 atoms): 17 to 77 s each on 8 vCPUs (AMD EPYC, Intel Xeon).", "r²SCAN+rVV10 relaxation of a capacitor in VASP, with steps from PET-MAD, 19 runs (163 to 202 atoms): 1,521 to 6,062 s each on 32 vCPUs (AMD EPYC, Intel Xeon).", "r²SCAN+rVV10 single point of a capacitor in VASP, with Bader charges by critic2, 3 runs (199 to 202 atoms): 2,092 to 3,016 s each on 32 vCPUs (AMD EPYC, Intel Xeon).", "PBEsol, LDA, RPBE single points of a capacitor in VASP, 3 runs (199 to 202 atoms): 1,319 to 2,147 s each on 32 vCPUs (AMD EPYC).", "PBEsol single point of a capacitor in VASP, 3 runs (199 to 202 atoms): 1,172 to 1,808 s each on 32 vCPUs (AMD EPYC).", "r²SCAN+rVV10 single point of a capacitor with spin in VASP, 3 runs (199 to 202 atoms): 2,967 to 4,545 s each on 32 vCPUs (AMD EPYC, Intel Xeon).", "TASK single point of a capacitor in VASP, 3 runs (199 to 202 atoms): 2,034 to 3,344 s each on 32 vCPUs (AMD EPYC, Intel Xeon).", "r²SCAN+rVV10 band edges and Berry phase of a crystal that repeats the film's middle in VASP, 3 runs (12 atoms): 77 to 93 s each on 32 vCPUs (AMD EPYC, Intel Xeon)."]}